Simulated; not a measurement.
{"formula": "Sc4CuIn3", "space_group": "P4/mmm", "property": "relaxed structure and formation energy", "method": {"name": "r²SCAN", "program": "dft", "known_error": "On alloys and other crystals with few anions or none in our tests, it missed measured formation enthalpies by 0.05 eV per atom and volumes by 1.5% on average. Its competing phases and elements may have used any of our builds. Put on one zero, their energies agreed within 0.13 meV per atom in nine of ten, but about one magnetic run in fifty ended in another state."}, "notes": ["A learned potential took the relaxation's first steps, and DFT finished it. No distortion of lower symmetry was looked for, except any that an order of spins or orbitals brings, so the crystal may be unstable against one.", "The hull is built from a list of measured and predicted phases of these elements, in the same method. Most of those were relaxed by a learned potential and then loosely by DFT, which in a few left the potential's cell as it was.", "In our tests the cohesive energies of 22 transition metals missed by 0.4 eV per atom on average, and a compound carries its elements' errors in proportion.", "The states at the Fermi level are averaged over about 0.1 eV.", "A label such as Sc1 counts that element's sites, in the structure's order.", "The formation energy is relative to hcp Sc (ferromagnetic in r²SCAN, unlike the real metal; the moments lower that metal by about 40 meV per Sc atom), fcc Cu and tetragonal In.", "Our list of phases has no other structure of this formula, so none was compared.", "r²SCAN can give a metal moments that are too large, or that the real one lacks, and can choose the wrong order."], "caution": "Some of these results are doubtful; see the notes after them.", "values": {"formation_energy_eV_per_atom": -0.481, "energy_above_hull_meV_per_atom": 19, "cohesive_energy_eV_per_atom": 3.88, "band_gap_eV": 0.0, "states_at_fermi_level_per_eV_per_atom": 0.63, "unenhanced_sommerfeld_coefficient_mJ_per_K2_per_mol_of_atoms": 1.49, "density_g_per_cm3": 5.81, "volume_Å3_per_atom": 20.99, "magnetic_order": "antiferromagnetic", "kind_of_order_is_decided_in_this_method": false, "net_moment_μB_per_formula_unit": 0.0, "dimensions_of_bonding": 3, "is_polar": false, "nearest_neighbours_Å": {"Sc–Cu": 2.79, "Sc–In": 3.11}, "neighbours": {"Sc1": "4 Cu at 2.79 Å, 4 In at 3.11 Å and 5 Sc (1 at 3.14 and 4 at 3.27 Å)", "Sc2": "8 In (4 at 3.12 and 4 at 3.13 Å) and 4 Sc at 3.27 Å [cuboctahedron]", "Cu": "8 Sc at 2.79 Å and 4 Cu at 3.27 Å", "In1": "8 Sc at 3.13 Å and 4 In at 3.27 Å [cuboctahedron]", "In2": "8 Sc (4 at 3.11 and 4 at 3.12 Å) and 4 In at 3.27 Å"}, "shortest_distances_of_other_pairs_Å": {"Cu–In": 3.65}, "lowest_mixture_of_other_formulas": [{"formula": "Sc5Cu2In4", "space_group": "Pnma", "share_of_atoms": 0.688, "formation_energy_eV_per_atom": -0.496, "structure_is_from": "OQMD"}, {"formula": "Sc2In", "space_group": "P6_3/mmc", "share_of_atoms": 0.188, "formation_energy_eV_per_atom": -0.477, "structure_is_from": "the Materials Project"}, {"formula": "ScIn", "space_group": "P4/mmm", "share_of_atoms": 0.125, "formation_energy_eV_per_atom": -0.556, "structure_is_from": "the Materials Project"}], "energy_above_that_mixture_meV_per_atom": 19}, "structure": {"cell": {"a": 3.271, "c": 15.702}, "sites": [["Sc", "2g", 0, 0, 0.0999], ["Sc", "2g", 0, 0, 0.366], ["Cu", "1c", 0.5, 0.5, 0], ["In", "1d", 0.5, 0.5, 0.5], ["In", "2h", 0.5, 0.5, 0.2325]], "relaxed_in": "r²SCAN", "before_relaxation": {"source": "a calculated one from the Alexandria database", "space_group": "P4/mmm", "cell": {"a": 3.305, "c": 15.634}, "sites": [["Sc", "2g", 0, 0, 0.1022], ["Sc", "2g", 0, 0, 0.367], ["Cu", "1c", 0.5, 0.5, 0], ["In", "1d", 0.5, 0.5, 0.5], ["In", "2h", 0.5, 0.5, 0.2339]]}}, "notes_on_the_results": {"notes": ["The relaxed crystal is itself among the listed phases, one from Alexandria.", "The magnetic order is undecided, since the lowest states are too close to rank with confidence."]}, "run_times": {"relaxation_and_ground_state": ["The learned potential PET-MAD, first guess at the structure, which DFT may not use (8 atoms): 11 s on 4 vCPUs (AMD EPYC).", "r²SCAN single point, 6 runs (8 atoms): from 9 s (50 k-points, spin-polarised) to 58 s (512 k-points, spin-polarised) on 4 vCPUs (AMD EPYC), summing to 2.7 min.", "r²SCAN single point, 7 runs (spin-polarised, light settings): from 13 s (16 atoms, 144 k-points) to 53 s (32 atoms, 72 k-points) on 16 vCPUs (AMD EPYC), summing to 2.4 min.", "r²SCAN relaxation (8 atoms, 256 k-points, spin-polarised, 4 steps): 11 s on 16 vCPUs (AMD EPYC).", "r²SCAN single point, 4 runs (16 atoms, 144 k-points, spin-polarised, light settings): 19 to 23 s each on 16 vCPUs (AMD EPYC), summing to 87 s.", "r²SCAN single point with band energies (8 atoms, 512 k-points, bands at 141 k-points, spin-polarised): 23 s on 16 vCPUs (AMD EPYC).", "Together these used 82 vCPU-minutes."]}}